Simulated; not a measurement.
{"formula": "VFeCoSi", "space_group": "F-43m", "property": "optical response and colour of a metal", "method": {"name": "r²SCAN", "program": "dft", "known_error": "In our tests on 21 metals, its reflectance near 633 nm missed the measured one by 4 percentage points in the median, but by 19 to 28 in copper, TiN and AuAl₂, and in an earlier test by 38 in VN."}, "notes": ["The spectrum is that of independent particles, without local fields or spin–orbit coupling. The free electrons' damping isn't calculated, but taken as 0.1 eV. The transitions between bands are smeared by 0.1 eV, and their lifetimes, which would smooth peaks and dips, are left out.", "A reflectance is a flat surface's at normal incidence, and the colour is that of its mirror reflection in daylight. They and ε are means over polarisations. The film is free-standing and has that mean ε, and the sunlight is AM1.5G. The sphere is far smaller than the wavelength, and a value for a range is a mean over photon energy.", "These are the figures of the magnetic order that is given, and can change much with that order. The plasma energy and colour can be far off if the moments are false.", "The lowest plasmon is taken as the first energy at which ε₁ rises through zero with an ε₂ under 2, or under 5 if that zero is sharp. The strongest peak of energy loss can lie far higher. Over 8 eV ε₁ often grazes zero, so the plasmon can be many eV wide, and another zero could have counted. Its energy hasn't been tested against measurement.", "The remaining notes are on the crystal's structure and ground state.", "r²SCAN puts the magnetic metals Cr, Fe and Co too low in energy beside many of their compounds, so one that has been made can seem unstable, most of all where that element is among its competing phases.", "r²SCAN can give a metal moments that are too large, or that the real one lacks, and can choose the wrong order."], "values": {"unscreened_plasma_energy_of_free_electrons_eV": 1.73, "lowest_plasmon_eV": 21.43, "interband_onset_eV": 0.5, "reflectance_percent": {"450 nm": 63, "550 nm": 63, "633 nm": 58, "650 nm": 57}, "permittivity_at_633_nm": {"ε1": 39, "ε2": 28}, "interband_ε2": {"0.5 eV": 1.0, "0.75 eV": 34, "1 eV": 25, "1.25 eV": 16, "1.5 eV": 15, "2 eV": 31, "3 eV": 30, "5 eV": 8.7}, "colour_CIELAB": {"L*": 83, "a*": -3, "b*": -2, "C*": 4}, "sunlight_absorbed_by_an_opaque_piece_percent": 44, "daylight_through_a_10_nm_film_percent": 8, "absorption_of_a_small_sphere_in_water_um2_per_um3": {"400 to 700 nm": 5.7, "700 to 1350 nm": 2.3}, "mean_interband_ε2_from_800_to_2500_nm": 20}, "structure": {"cell": {"a": 5.616}, "sites": [["V", "4a", 0, 0, 0], ["Fe", "4c", 0.25, 0.25, 0.25], ["Co", "4d", 0.75, 0.75, 0.75], ["Si", "4b", 0.5, 0.5, 0.5]], "relaxed_in": "r²SCAN", "starting_structure": "a calculated one from the Materials Project"}, "ground_state": {"method": "r²SCAN", "program": "dft", "energy_above_hull_meV_per_atom": 33, "magnetic_order": "ferromagnetic"}, "notes_on_the_results": {"notes": ["The mean ε₁ first rises through zero at 0.26 eV, but with an ε₂ of 15 that is too damped to count as a plasmon. The lowest zero that is sharp, or has little loss, is the plasmon at 21.43 eV.", "Up to 8 eV, the mean ε₂ of the transitions between bands has local peaks of 36 at 0.8 eV and 50 at 2.4 eV. It first reaches 1 at 0.50 eV. A clear window, in which it stays under 1 just above the plasmon, is looked for only where the plasmon lies under 5 eV.", "The absorption of a small sphere of it in water has no strong, clear peak between 0.5 and 5 eV, but rises to 62 μm² per μm³ by 5 eV. The sphere's plasmon needs ε₁ near −3.5 and a small ε₂."]}, "run_times": {"this_property": ["r²SCAN single point with independent-particle optics (4 atoms, 6,912 k-points, 59 bands, k·p interpolation between the k-points, spin-polarised): 3.0 min on 4 vCPUs (Intel Xeon)."]}}